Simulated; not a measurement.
{"fragment": "NH3", "formula": "H3N", "covered_by": "(Cp)*, 3 in the cell, or 1.7 a nm²", "abbreviations": {"Cp": "cyclopentadienyl, C5H5"}, "face": "Mo(110)", "about": "Part of a network of reactions for the thermal atomic layer deposition of Mo on itself. The slab was cut from the crystal at rev-vdW-DF2's lattice (a = 3.149 Å), and is 6.7 Å thick, with its lowest 50% of atoms held. In rev-vdW-DF2's tests of this slab with Cl, CO and an adatom, a finer k-mesh than the energies' moved an energy of adsorption by up to 0.03 eV (1.5%), a wider cell (where the site was the same) by 0.02 eV (0.8%), and more held layers by 0.02 eV (0.9%), where the percentages are of those energies' mean size. ", "method": "Plane-wave PAW DFT in our DFT code. rev-vdW-DF2 made the structures and vibrations, from starts that learned potentials proposed, and r²SCAN+rVV10, optB88-vdW and RPBE are single points on those structures. optB88-vdW is close kin to rev-vdW-DF2, so their agreement shows little. RPBE has no dispersion, so it binds large fragments too weakly, to the slab and to each other. A star marks what is adsorbed. Energies are electronic, with no zero-point energy unless they say so. PET-MAD ran with D3 dispersion. The slab is Mo100, with its lowest 50 atoms held, in a cell of 1.75 nm² by 22.5 Å, with a dipole correction. Its k-mesh is 2×2 shifted for structures and 3×3 for energies, which are extrapolated from a Gaussian smearing of 0.2 eV. Each energy had a search for lower electronic states. rev-vdW-DF2's also tested for a magnet, and the other methods have spin only where it found one. In a bond or a structure the slab's atoms are marked (s) and the layer's (l), and z is from the slab's highest atom under the layer alone. Atoms count as bonded within 1.22 times the sum of their covalent radii plus 0.1 Å, and hollows of different stacking aren't told apart. Wavenumbers are with the slab held still, so by the reduced mass the stretch of a bond to one of its atoms is too low, by up to about half where that atom is much the lighter. The layer is held still too, so the stretch of a heavy atom's bond to one of its light atoms can be several times too low. The layer's copies are spectators, and whatever the equation names is added to them. Every structure has that same count, which stay whole on the slab but are arranged anew, and its energy is taken against the layer alone, as its own search arranged it, which needn't be the lowest way. What is added can squeeze the spectators into the rest of a small cell, which can cost more than on a wide face at this coverage. Only a metal atom that is added, bare or in a complex, may bond to spectators, and not if one of its ligands is their like. Any other bond to one counts as another species, and so as another step. Whether such a layer would form, or last at a process's temperature, isn't tested here.", "the_layer_alone_in_rev-vdW-DF2": {"copies_by_their_bonds": {"C to 1 Mo; C to 2 Mo (×4)": 3}}, "known_errors": ["Against 9 binding energies of H, O and small molecules on Ru, Rh and Ir, derived from measurements, the mean absolute error was 0.33 eV (29% of the mean size) in rev-vdW-DF2, 0.49 (43%) in r²SCAN+rVV10, 0.33 (29%) in optB88-vdW and 0.29 (25%) in RPBE. In rev-vdW-DF2, all of them were too strong. RPBE's error is mostly that of NH₃ and two alkanes, which it binds too weakly or not at all. In rev-vdW-DF2, 7 differences between them of over 0.2 eV (0.61 on average) were 25% off, and 100% had the right sign. So rev-vdW-DF2 missed our pass mark (0.2 eV and 25%, with differences under 50% off and 85% right in sign). Trends between faces are barely tested. No measured case had a halogen, a precursor or a large ligand, or was on Mo or a compound.", "That check is of clean faces. Among spectators only two values were checked, water's binding among O on Ru and CO's barrier to burning among O on Rh (with 0.44 of a layer, against the measured 0.5), and the mean absolute error was 0.18 eV (20% of the mean size) in rev-vdW-DF2, 0.33 (37%) in r²SCAN+rVV10, 0.18 (21%) in optB88-vdW and 0.27 (30%) in RPBE. These are too few for a pass.", "A lower arrangement may exist. A fragment that is no step's reactant has seldom had such a start.", "Of 161 random states and tops on covered faces, a search twice as long from another seed found one lower by over 0.1 eV for 29 (18%), by 1.12 eV at most, and only a higher one for 25. It found one for 1 of the 2 that had none.", "In 14 random cases with no spin in the narrower cells, VASP's r²SCAN+rVV10 gave the saddles' heights over their two ends within 0.008 eV of this program's on average (1.0% of their mean size), and 0.04 eV at worst."], "search": "The learned potential PET-MAD relaxed 56 starts, and then 32 changes to the lowest. Another learned potential relaxed the lowest again. DFT relaxed 4 of the proposed structures.", "reaction": "NH3(g) → NH3*", "its_energy_eV": {"covered": {"rev-vdW-DF2": -0.92, "r²SCAN+rVV10": -0.99, "optB88-vdW": -0.92, "RPBE": -0.36, "range": "0.63 eV, 79% of their mean size (0.07 eV without RPBE)", "signs": "agree"}, "clean": {"rev-vdW-DF2": -1.12, "r²SCAN+rVV10": -1.21, "optB88-vdW": -1.12, "RPBE": -0.67}}, "rise_from_the_clean_face_eV": {"rev-vdW-DF2": 0.2, "r²SCAN+rVV10": 0.22, "optB88-vdW": 0.2, "RPBE": 0.3, "range": "0.10 eV, 43% of their mean size (0.02 eV without RPBE)", "signs": "agree"}, "in_rev-vdW-DF2": {"bonded": "N to 1 Mo", "bonded_on_the_clean_face": "N to 1 Mo", "bonds_to_the_slab_Å": {"N1–Mo(s)": [2.3]}, "own_bonds_Å": {"N1–H2": 1.03, "N1–H3": 1.02, "N1–H4": 1.03}, "bader_charge_e": 0.02, "bader_charges_e": {"N1": -1.08, "H2": 0.37, "H3": 0.37, "H4": 0.37}, "work_function_eV": {"the_layer_alone": 3.71, "with_it": 3.44}, "wavenumbers_cm-1": "79 81 115 318 499 534 1108 1563 1566 3288 3409 3423", "to_the_nearest_spectators_Å": ["H2–H(l) 3.97", "H2–H(l) 4.03", "H3–H(l) 4.15"], "structure_Å": "N1 0.00 0.00 2.31; H2 -0.82 0.52 2.65; H3 -0.03 -0.95 2.71; H4 0.85 0.47 2.65; Mo(s) -0.02 -0.05 0.02; H(l) -0.68 4.48 2.54; H(l) -4.12 -1.79 2.46; H(l) -2.09 -4.55 2.53"}, "notes": ["Some of the clean face's values are from a cell of another width."], "run_times": ["a search for a fragment's layers with the learned potential PET-MAD (190 atoms): 2,971 s on 16 vCPUs (AMD EPYC).", "anneals by molecular dynamics, and relaxations with a learned potential, and not DFT (130 atoms): 124 s on one shared H100.", "relaxations with a learned potential, and not DFT, 2 runs (130 to 134 atoms): 2 s each on one shared H100.", "rev-vdW-DF2 relaxation of a slab in our DFT code, 8 runs (130 to 134 atoms): 155 to 554 s each on 16 vCPUs (AMD EPYC, Intel Xeon).", "rev-vdW-DF2 single point on a slab in our DFT code, with a search for lower electronic states, 4 runs (130 to 134 atoms): 72 to 773 s each on 16 vCPUs (AMD EPYC, Intel Xeon).", "a search for a fragment's poses with the learned potential PET-MAD (104 atoms): 131 s on 16 vCPUs (Intel Xeon).", "a search for a fragment's poses among spectators with the learned potential PET-MAD (134 atoms): 586 s on 16 vCPUs (Intel Xeon).", "r²SCAN+rVV10 single point on a slab in our DFT code, with a search for lower electronic states, 2 runs (130 to 134 atoms): 358 to 381 s each on 16 vCPUs (Intel Xeon).", "optB88-vdW single point on a slab in our DFT code, with a search for lower electronic states, 2 runs (130 to 134 atoms): 142 to 148 s each on 16 vCPUs (AMD EPYC, Intel Xeon).", "RPBE single point on a slab in our DFT code, with a search for lower electronic states, 2 runs (130 to 134 atoms): 80 to 107 s each on 16 vCPUs (AMD EPYC).", "rev-vdW-DF2 force constants of an adsorbate by finite differences in our DFT code (134 atoms): 1,144 s on 16 vCPUs (AMD EPYC)."]}